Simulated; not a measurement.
{"series": "dissociative adsorption, as the face changes (reaction: GaCl₃(g) → GaCl₂* + Cl*; crystal: AlN; cover of the other sites: none)", "what_changes": "the face", "about": "These values are gathered from the members' own records, and the series may have further members that aren't given here. A pair of members is compared in the methods that have both. The methods disagree on it if two put it in opposite orders, each by more than any stated margin, and it's otherwise too close to tell if one is within that margin. Signs are counted likewise. A percentage is null where the mean size is within the margin. Agreement between methods doesn't show that they're right.", "quantities": [{"quantity": "the adsorption energy, in eV", "methods_and_checks": ["Plane-wave PAW DFT on slabs in the DFT code, with no zero-point terms. A learned potential proposed the structures, r²SCAN+rVV10 converged them, and any other method is a single point on those. This sort of step missed our check against measurements. Against 3 measured activation energies of hydrides' and HCl's sticking on Si(001) and Ge(001), with zero-point terms added and the lowest of our mechanisms for each, r²SCAN+rVV10 was off by 0.33 eV on average (98% of their mean size), and too low in each. On the same structures the error was 0.26 eV (77%) in HSE06-D3(BJ), 0.21 eV (62%) in rev-vdW-DF2, 0.19 eV (57%) in RPBE. An apparent activation energy of sticking is only a rough measure of the saddle's energy from the gas. RPBE has no dispersion term, so can put a state that dispersion binds, as it does a large adsorbed molecule, far too high. The methods' agreement is therefore also counted without it."], "members": [{"member": "(000-1)-2×2 with metal adatoms, at an adatom and the nearest rest atom (bare Al and bare N)", "note": "Its own record lists a doubt. In its lowest product a fragment is also bonded to a further atom of the surface, and other members may have missed such a form.", "r²SCAN+rVV10": -5.31, "HSE06-D3(BJ)": -5.67, "rev-vdW-DF2": -4.87, "RPBE": -3.9}, {"member": "(10-10), at two bonded surface atoms (bare Al and bare N)", "note": "Its own record lists a doubt. Its path starts with one bond already parted, for which no saddle was located.", "r²SCAN+rVV10": -3.98, "HSE06-D3(BJ)": -4.26, "rev-vdW-DF2": -3.64, "RPBE": -2.44, "ωB97M-V": -4.01}], "agreement": {"margin": 0.03, "all methods but RPBE": {"on_each_member's_sign": {"agree": 2, "disagree": 0}, "on_each_pair's_order": {"agree": 1, "disagree": 0}}, "all methods": {"on_each_member's_sign": {"agree": 2, "disagree": 0}, "on_each_pair's_order": {"agree": 1, "disagree": 0}}, "HSE06-D3(BJ) against r²SCAN+rVV10": {"on_each_member's_sign": {"agree": 2, "disagree": 0}, "on_each_pair's_order": {"agree": 1, "disagree": 0}, "mean_difference": -0.32, "mean_absolute_difference_as_percent_of_the_mean_size": 6.9, "mean_absolute_difference_in_changes_between_members_as_percent_of_their_mean_size": 6.0}, "rev-vdW-DF2 against r²SCAN+rVV10": {"on_each_member's_sign": {"agree": 2, "disagree": 0}, "on_each_pair's_order": {"agree": 1, "disagree": 0}, "mean_difference": 0.39, "mean_absolute_difference_as_percent_of_the_mean_size": 8.4, "mean_absolute_difference_in_changes_between_members_as_percent_of_their_mean_size": 7.5}, "RPBE against r²SCAN+rVV10": {"on_each_member's_sign": {"agree": 2, "disagree": 0}, "on_each_pair's_order": {"agree": 1, "disagree": 0}, "mean_difference": 1.47, "mean_absolute_difference_as_percent_of_the_mean_size": 31.8, "mean_absolute_difference_in_changes_between_members_as_percent_of_their_mean_size": 9.8}}}, {"quantity": "the reaction energy, in eV", "methods_and_checks": ["Plane-wave PAW DFT on slabs in the DFT code, with no zero-point terms. A learned potential proposed the structures, r²SCAN+rVV10 converged them, and any other method is a single point on those. This sort of step missed our check against measurements. Against 3 measured activation energies of hydrides' and HCl's sticking on Si(001) and Ge(001), with zero-point terms added and the lowest of our mechanisms for each, r²SCAN+rVV10 was off by 0.33 eV on average (98% of their mean size), and too low in each. On the same structures the error was 0.26 eV (77%) in HSE06-D3(BJ), 0.21 eV (62%) in rev-vdW-DF2, 0.19 eV (57%) in RPBE. An apparent activation energy of sticking is only a rough measure of the saddle's energy from the gas. RPBE has no dispersion term, so can put a state that dispersion binds, as it does a large adsorbed molecule, far too high. The methods' agreement is therefore also counted without it."], "members": [{"member": "(000-1)-2×2 with metal adatoms, at an adatom and the nearest rest atom (bare Al and bare N)", "note": "Its own record lists a doubt. In its lowest product a fragment is also bonded to a further atom of the surface, and other members may have missed such a form.", "r²SCAN+rVV10": -5.66, "HSE06-D3(BJ)": -6.09, "rev-vdW-DF2": -5.16, "RPBE": -4.44}, {"member": "(0001)-2×2 with metal adatoms, at an adatom and the nearest rest atom (bare Al and bare Al)", "note": "Other bonds changed too, so its value isn't this step's."}, {"member": "(10-10), at two bonded surface atoms (bare Al and bare N)", "note": "Its own record lists a doubt.", "r²SCAN+rVV10": -4.1, "HSE06-D3(BJ)": -4.39, "rev-vdW-DF2": -3.76, "RPBE": -2.64, "ωB97M-V": -4.17}], "agreement": {"margin": 0.03, "all methods but RPBE": {"on_each_member's_sign": {"agree": 2, "disagree": 0}, "on_each_pair's_order": {"agree": 1, "disagree": 0}}, "all methods": {"on_each_member's_sign": {"agree": 2, "disagree": 0}, "on_each_pair's_order": {"agree": 1, "disagree": 0}}, "HSE06-D3(BJ) against r²SCAN+rVV10": {"on_each_member's_sign": {"agree": 2, "disagree": 0}, "on_each_pair's_order": {"agree": 1, "disagree": 0}, "mean_difference": -0.36, "mean_absolute_difference_as_percent_of_the_mean_size": 7.4, "mean_absolute_difference_in_changes_between_members_as_percent_of_their_mean_size": 9.0}, "rev-vdW-DF2 against r²SCAN+rVV10": {"on_each_member's_sign": {"agree": 2, "disagree": 0}, "on_each_pair's_order": {"agree": 1, "disagree": 0}, "mean_difference": 0.42, "mean_absolute_difference_as_percent_of_the_mean_size": 8.6, "mean_absolute_difference_in_changes_between_members_as_percent_of_their_mean_size": 10.3}, "RPBE against r²SCAN+rVV10": {"on_each_member's_sign": {"agree": 2, "disagree": 0}, "on_each_pair's_order": {"agree": 1, "disagree": 0}, "mean_difference": 1.34, "mean_absolute_difference_as_percent_of_the_mean_size": 27.5, "mean_absolute_difference_in_changes_between_members_as_percent_of_their_mean_size": 15.4}}}]}